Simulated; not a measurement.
{"formula": "SrVP", "space_group": "P4/nmm", "property": "magnetic ground state among collinear orders", "method": {"name": "r²SCAN+rVV10", "program": "dft", "known_error": "On metals of V to Ni other than oxides and halides in our tests, it told rightly whether a magnet has a net moment or is an antiferromagnet in 82 of 96, made strong magnets' net moments 14% too large on average, and gave moments to 13 of 22 that have no magnetic order. Its competing phases and elements may have used any of our builds. Put on one zero, their energies agreed within 0.13 meV per atom in nine of ten, but about one magnetic run in fifty ended in another state."}, "notes": ["The moments are spins alone, and a site's is that within a sphere whose radius is about 0.4 of its atom's shortest bond.", "Plain r²SCAN's moments in the antiferromagnetic metals that we tested were about right where the measured ones are large, but 1 to 2 μB too high where those are about 2 μB or less. Plain r²SCAN also gives moments, small or large, to many metals that have no magnetic order."], "caution": "Some of these results are doubtful; see the notes after them.", "structure": {"origin_choice": 2, "cell": {"a": 3.79, "c": 9.915}, "sites": [["Sr", "2c", 0.25, 0.25, 0.3045], ["V", "2a", 0.75, 0.25, 0], ["P", "2c", 0.25, 0.25, 0.8454]], "relaxed_in": "r²SCAN+rVV10", "starting_structure": "a calculated one from the Alexandria database"}, "values": {"magnetic_order": "antiferromagnetic", "kind_of_order_is_decided_in_this_method": true, "net_moment_μB_per_formula_unit": 0.0, "site_moments_μB": {"V": [1.04, -1.04]}, "list_of_orders": [{"order": "spins opposed in all of the V–V pairs at 2.64 Å and half at 9.99 Å", "energy_meV_per_magnetic_atom": -43}, {"order": "the ground state's order (spins opposed in all of the V–V pairs at 2.64 Å and none at 9.99 Å)", "energy_meV_per_magnetic_atom": -42}, {"order": "spins opposed in all of the V–V pairs at 2.64 Å and all at 9.99 Å", "energy_meV_per_magnetic_atom": -39}, {"order": "spins opposed in half of the V–V pairs at 2.64 Å and none at 9.99 Å (0.4 μB on V)", "energy_meV_per_magnetic_atom": -14.6}, {"order": "no moments", "energy_meV_per_magnetic_atom": 0}]}, "ground_state": {"method": "r²SCAN+rVV10", "program": "dft", "energy_above_hull_meV_per_atom": 103}, "notes_on_the_results": {"notes": ["By their coarse meshes of k-points, the list's energies can be several meV off.", "Spins are opposed in all of the V–V pairs at 2.68 Å and in none at 3.79 Å. The spins form alternating (100) layers, 1.9 Å apart. Only some starts reach its moments, and DFT often gives such a metal moments that the real one lacks, so this one's may not be real.", "This is the lowest state found from 12 collinear starts. The list's distances and energies, per V, are from rougher runs with fewer k-points, on the structure relaxed from parallel spins. With the two compared states relaxed and with the full k-points, this state lies 55 meV per V below the state without moments. The order that is lowest in the list ends 1.1 meV per V above this one. The list leaves out further states, from −2.5 up."]}}